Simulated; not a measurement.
{"formula": "LaScNi2Ga2", "space_group": "P-3m1", "property": "plasma frequency and Fermi velocity", "method": {"name": "r²SCAN", "program": "The DFT code and BoltzTraP2 26.3.1", "known_error": "In our tests on 28 metals, its plasma frequencies missed the measured ones by 13% in the median and were mostly too high, most of all in the magnets Fe and FeSn, at 1.7 and 2.6 times the measured."}, "notes": ["BoltzTraP2 interpolated the bands from 238 irreducible k-points. The sums over the Fermi surface are at 300 K, without spin–orbit coupling. The plasma frequency is Drude's, unscreened. All electrons are taken to have one mean free path λ, which isn't calculated. Correlations that make electrons heavier are left out."], "values": {"plasma_frequency_eV": 3.43, "rms_fermi_velocity_1e5_m_per_s": 3.16, "resistivity_times_mean_free_path_1e-16_ohm_m2": 15.2, "lowest_plasma_frequency_eV": 2.87, "highest_plasma_frequency_eV": 3.68, "resistivity_times_mean_free_path_along_best_axis_1e-16_ohm_m2": 14.4, "resistivity_times_mean_free_path_along_worst_axis_1e-16_ohm_m2": 16.9}, "structure": {"cell": {"a": 4.274, "c": 6.969}, "sites": [["La", "1a", 0, 0, 0], ["Sc", "1b", 0, 0, 0.5], ["Ni", "2d", "1/3", "2/3", 0.3138], ["Ga", "2d", "1/3", "2/3", 0.6953]], "relaxed_in": "r²SCAN", "starting_structure": "a calculated one from the Alexandria database"}, "ground_state": {"method": "r²SCAN", "program": "dft", "energy_above_hull_meV_per_atom": 32, "magnetic_order": "none"}, "notes_on_the_results": {"notes": ["The plasma frequency is 3.68 eV in the ab plane and 2.87 along c, with a root mean square of 3.43. On their own k-mesh, these sums have 0.83 states per eV and atom at the Fermi level.", "The resistivity times λ is 14.4 × 10⁻¹⁶ Ω m² in the ab plane and 16.9 along c, with a harmonic mean of 15.2."]}, "run_times": {"this_property": ["r²SCAN single point with band energies, 2 runs (6 atoms, 450 k-points): 13 s (bands at 94 k-points) and 17 s (bands at 238 k-points) on 4 vCPUs (AMD EPYC).", "r²SCAN single point with band energies (6 atoms, 450 k-points, bands at 320 k-points): 9 s on 16 vCPUs (AMD EPYC).", "BoltzTraP2, band interpolation and Boltzmann transport, 2 runs (6 atoms, 5 bands): 4 s (94 irreducible k-points) and 4 s (238 irreducible k-points) on 4 vCPUs (AMD EPYC).", "Together these used 4.9 vCPU-minutes."]}}